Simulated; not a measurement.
{"formula": "Ba2LaOsO6", "space_group": "C2/m", "property": "band gap", "method": {"name": "HSE06, without phonons or spin–orbit coupling", "program": "dft", "known_error": "In our one test on a magnet of a 4d or 5d metal HSE06's gap was about 2 eV wider than the measured one, and in 44 magnetic insulators of 3d metals it missed by 0.7 eV on average."}, "notes": ["Whether the gap is direct is judged in the zone of the magnetic cell, which is twice as large as the crystal's primitive cell and folds its bands.", "Spin–orbit coupling, which is left out, may change this gap.", "The remaining notes are on the crystal's structure and ground state.", "The magnetic orders were compared without spin–orbit coupling, which is strong on Os, and can change which is lowest.", "r²SCAN can choose the wrong magnetic order, or give one to a crystal that really has none."], "values": {"band_gap_eV": 2.11, "gap_type": "indirect", "least_direct_gap_eV": 2.31, "band_gap_with_spin_orbit_eV": null}, "structure": {"cell": {"a": 10.483, "b": 6.042, "c": 6.113, "beta": 125.23}, "sites": [["Ba", "4i", 0.248, 0, 0.7446], ["La", "2a", 0, 0, 0], ["Os", "2d", 0, 0.5, 0.5], ["O", "4i", 0.2735, 0, 0.2207], ["O", "8j", 0.0282, 0.2705, 0.303]], "relaxed_in": "r²SCAN", "starting_structure": "a calculated one, made by putting other elements into a structure from the Materials Project or the Crystallography Open Database and relaxing it with the learned potential PET-OMat"}, "ground_state": {"method": "r²SCAN", "program": "dft", "energy_above_hull_meV_per_atom": 0, "band_gap_eV": 0.95, "band_gap_with_spin_orbit_eV": 0.89, "magnetic_order": "antiferromagnetic"}, "notes_on_the_results": {"notes": ["HSE06 with spin–orbit coupling isn't set up here for magnets. The change that the coupling makes in r²SCAN would leave a gap of 2.05 eV, but what it does to this partly filled shell there needn't hold in HSE06."]}, "run_times": {"this_property": ["HSE06 single point with band energies (20 atoms, 24 k-points, bands at 5 k-points, spin-polarised): 69 s on 16 vCPUs (Intel Xeon)."]}}